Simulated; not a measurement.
{"formula": "Y2MgAu2", "space_group": "P4/mbm", "property": "electric field gradients and quadrupole couplings", "method": {"name": "r²SCAN", "program": "dft", "known_error": "These runs use's own PAW data, which differ from the ground state's."}, "notes": ["The gradients are for atoms at rest. Vzz is the tensor's principal value of largest size. A coupling is the size of eQVzz/h, for the isotope's tabulated quadrupole moment Q (Stone, IAEA, INDC(NDS)-0833, 2021).", "Spin–orbit coupling is left out, which can move the gradients at and beside Au. In our tests it moved some heavy elements' by next to nothing, and Bi's in Bi₂Se₃ by over half."], "caution": "Some of these results are doubtful; see the notes after them.", "values": {"sites": {"Y": {"Vzz_1e21_V_per_m2": 3.83, "asymmetry": 0.29}, "Mg": {"Vzz_1e21_V_per_m2": 1.38, "asymmetry": 0.0, "isotope": "25Mg", "quadrupole_coupling_size_MHz": 6.65, "highest_NQR_line_MHz": 2.0}, "Au": {"Vzz_1e21_V_per_m2": 20.5, "asymmetry": 0.14, "Vzz_axis": "along c", "isotope": "197Au", "quadrupole_coupling_size_MHz": 271, "highest_NQR_line_MHz": 136}}}, "structure": {"cell": {"a": 7.898, "c": 3.792}, "sites": [["Y", "4g", 0.1654, 0.6654, 0], ["Mg", "2b", 0, 0, 0.5], ["Au", "4h", 0.366, 0.866, 0.5]], "relaxed_in": "r²SCAN", "starting_structure": "a calculated one, made by putting other elements into a structure from the Materials Project or the Crystallography Open Database and relaxing it with the learned potential PET-OMat"}, "ground_state": {"method": "r²SCAN", "program": "dft", "energy_above_hull_meV_per_atom": 18, "magnetic_order": "none"}, "notes_on_the_results": {"notes": ["By Löwdin's projections in the DFT code, Au's d orbitals hold 9.61 electrons, and dxy + dx²−y² − (dxz + dyz)/2 − dz² is +0.01, with z along the axis of Vzz. These counts move charge from anions to cations, so they compare only between sites with like neighbours, and to about 0.03 electron. A positive imbalance makes Vzz more positive, but uneven p orbitals, which aren't counted, often outweigh it.", "The gradient at Au is less sure than the known error says. Those of linear gold(I) were 11 to 38% too small, and those of square-planar gold(III) up to 1.9 mm/s off, most of all where the measured one is near zero.", "At Y and Mg, a coarser mesh of k-points may change the gradient by up to a quarter, or by 0.04 × 10²¹ V/m² where it is small."]}, "run_times": {"this_property": ["r²SCAN single point with electric field gradients (10 atoms, 1,664 k-points): 3.2 min on 4 vCPUs (Intel Xeon).", "r²SCAN single point with electric field gradients on a coarser k-mesh as a check (10 atoms, 792 k-points): 34 s on 4 vCPUs (Intel Xeon).", "r²SCAN single point (10 atoms, 400 k-points): 31 s on 4 vCPUs (AMD EPYC).", "Together these used 17 vCPU-minutes."]}}